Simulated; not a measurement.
{"material": "ScB₁₂ on AlGaN₂(10-10)", "family": "contacts to nitride semiconductors", "design": {"semiconductor": "AlGaN2", "face": "(10-10)", "contact": "ScB12"}, "name": "ScB₁₂ on AlGaN₂(10-10)", "semiconductor": "AlGaN2", "semiconductor_face": "(10-10)", "contact": "ScB12", "contact_structure": "relaxed from COD 1511397", "contact_space_group": "Fm-3m", "spin": "none, so any magnetic order is left out", "terminating_element": null, "segregated_element": null, "method": "Periodic cells of alternating semiconductor and contact, each with two interfaces and its own orientation of the contact, which takes the strain. The learned potential PET-MAD chose each cell's endings and arrangement. Our DFT code then relaxed all but the semiconductor's middle in r²SCAN (PAW, 480 eV). A barrier joins r²SCAN's Fermi level to the bulk's HSE06 band edges through the electrostatic potential in that middle, with spin–orbit coupling in the valence edge. It is the named face's, and the interface energy is the mean of that face's and the opposite one's. The interface energy is against the bulk semiconductor and the strained contact, whose strain energy is the learned potential's, at the chemical potentials given, which are in the middle of any range that is left free, and against the pure element for any added atoms. That with no reservoir has each cell at the potentials that favour it least, of those that the two crystals allow with the difference between the two mixed elements held as given. A relaxation has settled once its forces are under 0.12 eV/Å and the next step promises under 0.03 eV, or once they are under 0.35 eV/Å and two steps have gained under 0.03 eV.", "check_against_measurements": {"summary": "This method failed its comparison with measurements on such contacts. Against published electron barriers of 13 contacts on GaN and AlN, it was 1.16 eV off (root mean square), though studies of n-type and p-type layers differ by more than that among themselves. Within one study, the difference between two contacts was 1.00 eV off, which is worse than the 0.42 eV of predicting none. AlGaN₂, BN, most compounds and interface energies are unchecked. That comparison came before the search was made to favour stoichiometric faces, and a rerun of most of its cases was still worse than predicting none. The calculated gaps of GaN and AlN are 3.15 and 5.61 eV, against a measured 3.43 (Liu et al., MRS Proceedings) and 6.02 (Physical Review B 82, 075208, 2010). So these values are this method's, and aren't known to be a real contact's.", "properties": {}}, "notes": ["with one cell, the barrier is that of the arrangement found, and another search could give a different one", "this face is nonpolar, but the ordered crystal's two sides differ, so the barrier is one side's, and is rough, as the potential's slope in the semiconductor's middle is followed in a straight line to the face", "every interface is clean and at 0 K; the search lets the outer 3 to 4 Å of each crystal mix, which for a reactive metal can take up most or all of the contact, as that may be only 11 Å thick", "the search is short and can miss the lowest arrangement, and the barriers have no image lowering or band bending", "the k-mesh is shifted to leave out the zone's centre, so states at a band's very edge aren't sampled; a negative barrier means that the Fermi level lies in the band, and its size is rough", "VASP supplied the band edges' small steps from the k-mesh to the true extrema, and the spin–orbit shift", "the two mixed elements' chemical potentials differ as the energies of formation of AlN and GaN do, or as nearly as the contact allows", "in choosing the cells, any more or less N than a stoichiometric face has was priced at whichever end of the semiconductor's range of chemical potentials favours it least", "AlGaN₂ is an ordered crystal, which stands for the alloy with equal parts"], "electron_barrier_eV": 1.68, "hole_barrier_eV": 2.51, "hse06_band_gap_eV": 4.18, "interface_energy_J_per_m2": 1.79, "interface_energy_with_no_reservoir_J_per_m2": 2.41, "values_are": "means over the cells", "cells_without_a_result": 0, "barrier_standard_error_eV": 0.27, "barrier_standard_error_is": "from the 0.27 eV by which such a contact's cells usually scatter", "chemical_potentials_against_the_elements_eV": {"Al": -2.6, "Ga": -0.65, "N": -0.65, "Sc": -1.49, "B": -0.12}, "cells": [{"contact_face": "(111)", "contact_strains_percent": [4.1, -2.6], "area_angstrom2": 48.1, "formula": "Al24B78Ga27N51Sc9", "electron_barrier_eV": 1.68, "hole_barrier_eV": 2.51, "interface_energy_J_per_m2": 1.79, "rough_electron_barrier_at_the_opposite_face_eV": 1.43, "k_mesh": [6, 4, 1], "largest_force_eV_per_angstrom": 0.084, "relaxation_settled": true, "thickest_mixed_layer_angstrom": 0.0, "contact_atoms": 87, "contact_atoms_over_3.6_angstrom_from_the_semiconductors": 64, "structure_from_the_learned_potential": {"lattice_angstrom": [[0.0, 5.098, 0.0], [-9.436, 0.0, 0.0], [3.326, 1.31, 38.348]], "species": ["B", "B", "B", "B", "B", "B", "B", "B", "B", "B", "B", "B", "B", "B", "B", "B", "B", "B", "Sc", "Sc", "B", "B", "B", "B", "B", "B", "B", "N", "Ga", "Ga", "N", "Ga", "N", "Al", "Al", "N", "N", "N", "Al", "N", "N", "Ga", "N", "Ga", "Ga", "Al", "N", "Al", "N", "Al", "N", "Ga", "N", "Ga", "N", "Ga", "N", "Al", "N", "Al", "N", "Al", "N", "Ga", "N", "Ga", "N", "Ga", "N", "Al", "N", "Al", "N", "Al", "N", "Ga", "N", "Ga", "N", "Ga", "N", "Al", "N", "Al", "N", "Al", "N", "Ga", "N", "Ga", "N", "Ga", "N", "Al", "N", "Al", "N", "Al", "N", "Ga", "N", "Ga", "N", "Ga", "N", "Al", "Al", "Al", "N", "N", "N", "N", "N", "N", "Ga", "Ga", "Ga", "Al", "Al", "Al", "N", "N", "N", "N", "N", "N", "Ga", "Ga", "Ga", "B", "Sc", "Sc", "Sc", "B", "B", "B", "B", "B", "B", "B", "B", "B", "B", "B", "B", "B", "B", "B", "B", "B", "B", "B", "B", "B", "B", "Sc", "Sc", "B", "B", "B", "B", "B", "B", "B", "B", "B", "B", "B", "B", "B", "B", "B", "B", "B", "B", "B", "B", "B", "B", "B", "B", "Sc", "Sc", "B", "B", "B", "B", "B", "B"], "cartesian_positions_angstrom": [[-3.081, 4.654, -14.684], [-9.338, 2.93, -14.722], [-7.785, 2.142, -14.73], [-4.6, 0.422, -14.62], [-9.387, 4.698, -14.695], [-1.507, 2.136, -14.641], [-1.512, 0.462, -14.66], [-6.235, 3.173, -14.59], [-7.894, 0.417, -14.614], [-6.274, 4.872, -14.501], [-3.14, 2.932, -14.436], [-4.686, 2.14, -14.292], [-0.931, 4.719, -13.255], [-0.828, 2.951, -13.211], [-2.424, 3.84, -13.158], [-7.283, 1.106, -13.158], [-5.356, 0.779, -13.091], [-5.994, 2.451, -13.009], [-8.059, 3.831, -12.861], [-2.688, 1.269, -12.616], [-0.224, 2.144, -11.77], [-0.62, 0.35, -11.764], [-8.39, 0.878, -11.699], [-4.628, 4.989, -11.615], [-6.018, 3.519, -11.576], [-3.007, 4.22, -11.564], [-6.233, 5.139, -10.754], [-1.767, 5.014, -10.748], [-1.562, 2.927, -10.447], [-4.548, 2.602, -10.434], [-7.523, 0.665, -10.409], [-7.636, 2.659, -10.424], [-4.977, 0.607, -10.269], [-1.619, 5.077, -8.71], [-7.858, 5.124, -8.599], [-7.859, 3.238, -8.62], [-4.69, 3.205, -8.589], [-1.58, 3.201, -8.571], [-4.727, 5.078, -8.515], [-0.035, 0.584, -7.812], [-3.129, 0.577, -7.739], [-9.434, 2.542, -7.728], [-6.307, 0.585, -7.669], [-6.277, 2.543, -7.697], [-3.139, 2.528, -7.683], [-6.296, 0.004, -5.865], [-6.29, 3.214, -5.902], [-3.137, 0.005, -5.888], [-3.144, 3.213, -5.896], [-9.444, 0.009, -5.918], [-9.432, 3.21, -5.925], [-7.864, 2.55, -4.994], [-7.864, 0.584, -4.994], [-4.718, 2.55, -4.994], [-4.718, 0.584, -4.994], [-1.573, 2.55, -4.994], [-1.573, 0.584, -4.994], [-4.718, 0.012, -3.178], [-4.718, 3.217, -3.178], [-1.573, 0.012, -3.178], [-1.573, 3.217, -3.178], [-7.864, 0.012, -3.178], [-7.864, 3.217, -3.178], [-6.291, 2.55, -2.27], [-6.291, 0.584, -2.27], [-3.145, 2.55, -2.27], [-3.145, 0.584, -2.27], [-9.436, 2.55, -2.27], [-9.436, 0.584, -2.27], [-3.145, 0.012, -0.454], [-3.145, 3.217, -0.454], [-9.436, 0.012, -0.454], [-9.436, 3.217, -0.454], [-6.291, 0.012, -0.454], [-6.291, 3.217, -0.454], [-4.718, 2.55, 0.454], [-4.718, 0.584, 0.454], [-1.573, 2.55, 0.454], [-1.573, 0.584, 0.454], [-7.864, 2.55, 0.454], [-7.864, 0.584, 0.454], [-1.573, 0.012, 2.27], [-1.573, 3.217, 2.27], [-7.864, 0.012, 2.27], [-7.864, 3.217, 2.27], [-4.718, 0.012, 2.27], [-4.718, 3.217, 2.27], [-3.145, 2.55, 3.178], [-3.145, 0.584, 3.178], [-9.436, 2.55, 3.178], [-9.436, 0.584, 3.178], [-6.291, 2.55, 3.178], [-6.291, 0.584, 3.178], [-9.436, 0.012, 4.994], [-9.436, 3.217, 4.994], [-6.291, 0.012, 4.994], [-6.291, 3.217, 4.994], [-3.145, 0.012, 4.994], [-3.145, 3.217, 4.994], [-1.57, 2.554, 5.904], [-1.571, 0.587, 5.905], [-7.864, 2.553, 5.902], [-7.865, 0.587, 5.907], [-4.72, 2.552, 5.885], [-4.719, 0.591, 5.893], [-4.723, 5.114, 7.686], [-1.567, 5.108, 7.704], [-7.862, 5.109, 7.709], [-4.727, 3.223, 7.706], [-7.862, 3.214, 7.741], [-1.566, 3.212, 7.751], [-3.148, 0.595, 8.587], [-6.286, 0.592, 8.606], [-9.437, 0.579, 8.628], [-3.171, 2.55, 8.606], [-6.277, 2.553, 8.628], [-9.425, 2.538, 8.646], [-3.188, 5.134, 10.363], [-6.264, 5.129, 10.401], [-9.407, 5.12, 10.423], [-3.241, 3.238, 10.43], [-6.254, 3.24, 10.469], [-9.4, 3.209, 10.524], [-1.598, 0.598, 11.289], [-7.836, 0.618, 11.283], [-4.715, 0.631, 11.286], [-1.693, 2.726, 11.382], [-7.761, 2.568, 11.377], [-4.747, 2.601, 11.527], [-1.586, 4.877, 12.555], [-4.456, 0.116, 13.276], [-7.814, 0.196, 13.325], [-0.107, 2.729, 13.501], [-5.322, 2.793, 13.748], [-7.108, 2.81, 13.774], [-0.589, 0.02, 13.928], [-2.29, 4.948, 14.084], [-6.173, 4.206, 14.73], [-6.185, 1.06, 14.922], [-4.621, 1.749, 15.04], [-1.547, 3.558, 15.223], [-1.549, 1.789, 15.224], [-3.113, 0.945, 15.21], [-7.793, 3.544, 15.254], [-9.351, 4.34, 15.3], [-7.825, 1.804, 15.159], [0.034, 1.016, 15.214], [-4.692, 3.456, 15.327], [-3.173, 4.312, 15.38], [-0.993, 4.344, 16.732], [-5.572, 2.017, 16.506], [-2.606, 0.12, 16.753], [-7.331, 2.589, 16.667], [-1.037, 0.996, 16.733], [-6.031, 3.756, 16.515], [-8.042, 0.052, 17.438], [-2.921, 2.618, 17.369], [-0.416, 3.522, 18.058], [-5.068, 1.179, 17.917], [-8.34, 2.6, 18.049], [-3.65, 0.096, 18.09], [-0.548, 1.8, 18.132], [-5.482, 4.604, 17.98], [-1.504, 3.388, 19.424], [-6.222, 0.847, 19.254], [-7.758, 1.655, 19.386], [-3.014, 4.224, 19.391], [-9.37, 4.311, 19.533], [-4.628, 1.879, 19.423], [-9.365, 0.885, 19.538], [-4.632, 3.579, 19.403], [-1.527, 1.653, 19.627], [-6.264, 4.223, 19.504], [-7.782, 3.394, 19.582], [-3.053, 0.836, 19.697], [-8.668, 1.818, 20.888], [-3.843, 4.568, 20.867], [-0.91, 2.61, 20.964], [-5.63, 0.041, 20.852], [-8.858, 3.538, 20.993], [-4.23, 1.167, 20.95], [-6.264, 2.589, 21.571], [-1.278, 0.061, 21.681], [-8.126, 0.978, 22.238], [-3.301, 3.73, 22.264], [-6.645, -0.004, 22.241], [-1.903, 2.636, 22.37], [-8.34, 4.365, 22.367], [-3.651, 2.03, 22.327]]}, "structure_relaxed_in_r2scan": {"lattice_angstrom": [[0.0, 5.098, 0.0], [-9.436, 0.0, 0.0], [3.324, 1.283, 38.346]], "species": ["B", "B", "B", "B", "B", "B", "B", "B", "B", "B", "B", "B", "B", "B", "B", "B", "B", "B", "Sc", "Sc", "B", "B", "B", "B", "B", "B", "B", "N", "Ga", "Ga", "N", "Ga", "N", "Al", "Al", "N", "N", "N", "Al", "N", "N", "Ga", "N", "Ga", "Ga", "Al", "N", "Al", "N", "Al", "N", "Ga", "N", "Ga", "N", "Ga", "N", "Al", "N", "Al", "N", "Al", "N", "Ga", "N", "Ga", "N", "Ga", "N", "Al", "N", "Al", "N", "Al", "N", "Ga", "N", "Ga", "N", "Ga", "N", "Al", "N", "Al", "N", "Al", "N", "Ga", "N", "Ga", "N", "Ga", "N", "Al", "N", "Al", "N", "Al", "N", "Ga", "N", "Ga", "N", "Ga", "N", "Al", "Al", "Al", "N", "N", "N", "N", "N", "N", "Ga", "Ga", "Ga", "Al", "Al", "Al", "N", "N", "N", "N", "N", "N", "Ga", "Ga", "Ga", "B", "Sc", "Sc", "Sc", "B", "B", "B", "B", "B", "B", "B", "B", "B", "B", "B", "B", "B", "B", "B", "B", "B", "B", "B", "B", "B", "B", "Sc", "Sc", "B", "B", "B", "B", "B", "B", "B", "B", "B", "B", "B", "B", "B", "B", "B", "B", "B", "B", "B", "B", "B", "B", "B", "B", "Sc", "Sc", "B", "B", "B", "B", "B", "B"], "cartesian_positions_angstrom": [[-3.063, 4.636, -14.691], [-9.352, 2.901, -14.778], [-7.785, 2.104, -14.766], [-4.588, 0.393, -14.628], [-9.384, 4.66, -14.672], [-1.51, 2.118, -14.661], [-1.507, 0.462, -14.697], [-6.224, 3.143, -14.613], [-7.864, 0.385, -14.588], [-6.247, 4.838, -14.544], [-3.135, 2.911, -14.446], [-4.673, 2.098, -14.3], [-0.962, 4.743, -13.261], [-0.825, 2.977, -13.251], [-2.429, 3.827, -13.147], [-7.292, 1.122, -13.156], [-5.31, 0.765, -13.098], [-5.96, 2.419, -13.01], [-8.044, 3.797, -12.882], [-2.728, 1.249, -12.644], [-0.224, 2.158, -11.815], [-0.627, 0.37, -11.778], [-8.38, 0.864, -11.715], [-4.635, 4.963, -11.62], [-6.024, 3.523, -11.585], [-3.021, 4.191, -11.565], [-6.242, 5.19, -10.758], [-1.75, 4.996, -10.737], [-1.552, 2.934, -10.461], [-4.559, 2.636, -10.435], [-7.531, 0.69, -10.398], [-7.64, 2.688, -10.429], [-4.98, 0.625, -10.274], [-1.62, 5.081, -8.728], [-7.855, 5.142, -8.605], [-7.861, 3.255, -8.606], [-4.688, 3.221, -8.565], [-1.583, 3.204, -8.56], [-4.728, 5.095, -8.533], [-0.034, 0.593, -7.798], [-3.13, 0.585, -7.728], [-9.434, 2.552, -7.735], [-6.306, 0.6, -7.661], [-6.278, 2.556, -7.707], [-3.139, 2.536, -7.685], [-6.295, 0.008, -5.875], [-6.291, 3.216, -5.89], [-3.138, 0.005, -5.901], [-3.143, 3.212, -5.88], [-9.445, 0.01, -5.931], [-9.433, 3.21, -5.911], [-7.864, 2.55, -4.994], [-7.864, 0.584, -4.994], [-4.718, 2.55, -4.994], [-4.718, 0.584, -4.994], [-1.573, 2.55, -4.994], [-1.573, 0.584, -4.994], [-4.718, 0.012, -3.178], [-4.718, 3.217, -3.178], [-1.573, 0.012, -3.178], [-1.573, 3.217, -3.178], [-7.864, 0.012, -3.178], [-7.864, 3.217, -3.178], [-6.291, 2.55, -2.27], [-6.291, 0.584, -2.27], [-3.145, 2.55, -2.27], [-3.145, 0.584, -2.27], [-9.436, 2.55, -2.27], [-9.436, 0.584, -2.27], [-3.145, 0.012, -0.454], [-3.145, 3.217, -0.454], [-9.436, 0.012, -0.454], [-9.436, 3.217, -0.454], [-6.291, 0.012, -0.454], [-6.291, 3.217, -0.454], [-4.718, 2.55, 0.454], [-4.718, 0.584, 0.454], [-1.573, 2.55, 0.454], [-1.573, 0.584, 0.454], [-7.864, 2.55, 0.454], [-7.864, 0.584, 0.454], [-1.573, 0.012, 2.27], [-1.573, 3.217, 2.27], [-7.864, 0.012, 2.27], [-7.864, 3.217, 2.27], [-4.718, 0.012, 2.27], [-4.718, 3.217, 2.27], [-3.145, 2.55, 3.178], [-3.145, 0.584, 3.178], [-9.436, 2.55, 3.178], [-9.436, 0.584, 3.178], [-6.291, 2.55, 3.178], [-6.291, 0.584, 3.178], [-9.436, 0.012, 4.994], [-9.436, 3.217, 4.994], [-6.291, 0.012, 4.994], [-6.291, 3.217, 4.994], [-3.145, 0.012, 4.994], [-3.145, 3.217, 4.994], [-1.57, 2.557, 5.916], [-1.57, 0.592, 5.898], [-7.862, 2.556, 5.911], [-7.864, 0.592, 5.898], [-4.72, 2.554, 5.896], [-4.718, 0.596, 5.884], [-4.718, 5.127, 7.694], [-1.561, 5.123, 7.715], [-7.856, 5.124, 7.716], [-4.72, 3.235, 7.698], [-7.852, 3.228, 7.729], [-1.56, 3.226, 7.744], [-3.142, 0.614, 8.579], [-6.281, 0.615, 8.6], [-9.428, 0.602, 8.622], [-3.165, 2.57, 8.62], [-6.27, 2.574, 8.642], [-9.414, 2.562, 8.659], [-3.184, 5.163, 10.381], [-6.258, 5.168, 10.42], [-9.392, 5.156, 10.445], [-3.227, 3.264, 10.417], [-6.235, 3.276, 10.452], [-9.379, 3.241, 10.49], [-1.589, 0.609, 11.294], [-7.826, 0.665, 11.301], [-4.703, 0.664, 11.284], [-1.676, 2.753, 11.377], [-7.733, 2.626, 11.4], [-4.735, 2.625, 11.542], [-1.621, 4.823, 12.534], [-4.448, 0.098, 13.29], [-7.816, 0.208, 13.371], [-0.107, 2.683, 13.489], [-5.352, 2.789, 13.72], [-7.092, 2.879, 13.742], [-0.591, -0.06, 13.896], [-2.296, 4.875, 14.05], [-6.171, 4.16, 14.706], [-6.211, 0.939, 15.031], [-4.664, 1.687, 15.025], [-1.554, 3.543, 15.206], [-1.571, 1.806, 15.228], [-3.118, 0.911, 15.174], [-7.798, 3.488, 15.279], [-9.358, 4.302, 15.283], [-7.803, 1.752, 15.124], [0.012, 0.984, 15.153], [-4.699, 3.386, 15.331], [-3.193, 4.284, 15.356], [-0.993, 4.348, 16.715], [-5.576, 2.014, 16.53], [-2.622, 0.104, 16.728], [-7.328, 2.539, 16.664], [-1.044, 0.984, 16.711], [-6.04, 3.737, 16.492], [-8.067, 0.017, 17.428], [-2.92, 2.612, 17.305], [-0.44, 3.5, 18.039], [-5.063, 1.164, 17.927], [-8.359, 2.582, 18.031], [-3.649, 0.081, 18.062], [-0.56, 1.771, 18.113], [-5.497, 4.587, 17.965], [-1.528, 3.356, 19.401], [-6.235, 0.82, 19.224], [-7.772, 1.632, 19.373], [-3.044, 4.195, 19.363], [-9.385, 4.289, 19.516], [-4.645, 1.852, 19.439], [-9.373, 0.85, 19.508], [-4.656, 3.533, 19.404], [-1.536, 1.622, 19.605], [-6.279, 4.203, 19.492], [-7.799, 3.37, 19.568], [-3.068, 0.804, 19.681], [-8.703, 1.789, 20.87], [-3.863, 4.53, 20.843], [-0.941, 2.587, 20.957], [-5.646, 0.041, 20.828], [-8.877, 3.514, 20.98], [-4.22, 1.13, 20.944], [-6.288, 2.573, 21.571], [-1.294, 0.06, 21.633], [-8.148, 0.962, 22.209], [-3.319, 3.692, 22.244], [-6.642, 0.015, 22.212], [-1.899, 2.594, 22.371], [-8.351, 4.349, 22.353], [-3.673, 1.994, 22.328]]}}], "notes_on_the_results": {"notes": ["the search could add or remove atoms at the chemical potentials given, as if from a reservoir, and the interface energy includes what that gained; had the two crystals been their only source, with pure elements left over or the alloy's proportions shifted, the same cells would give 2.41 J/m², or less if those elements reacted in turn"]}, "run_times": ["structure search with the learned potential PET-MAD (189 atoms): 905 s on 16 vCPUs (AMD EPYC).", "r²SCAN relaxation in our DFT code (189 atoms): 450 s on 16 vCPUs (Intel Xeon).", "r²SCAN single point in our DFT code (189 atoms): 1,437 s on 16 vCPUs (Intel Xeon)."]}